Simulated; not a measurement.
{"formula": "Sr2Zn4In3Al", "space_group": "P-4m2", "property": "relaxed structure and formation energy", "method": {"name": "r²SCAN", "program": "dft", "known_error": "On alloys and other crystals with few anions or none in our tests, it missed measured formation enthalpies by 0.05 eV per atom and volumes by 1.5% on average. Its competing phases and elements may have used any of our builds. Put on one zero, their energies agreed within 0.13 meV per atom in nine of ten, but about one magnetic run in fifty ended in another state."}, "notes": ["A learned potential took the relaxation's first steps, and DFT finished it. No distortion of lower symmetry was looked for, except any that an order of spins or orbitals brings, so the crystal may be unstable against one.", "The hull is built from a list of measured and predicted phases of these elements, in the same method. Most of those were relaxed by a learned potential and then loosely by DFT, which in a few left the potential's cell as it was.", "The states at the Fermi level are averaged over about 0.1 eV.", "A label such as Zn1 counts that element's sites, in the structure's order.", "Our list of phases has no other structure of this formula, so none was compared."], "structure": {"cell": {"a": 4.492, "c": 11.408}, "sites": [["Sr", "2g", 0, 0.5, 0.2502], ["Zn", "1a", 0, 0, 0], ["Zn", "1b", 0.5, 0.5, 0], ["Zn", "2g", 0, 0.5, 0.6331], ["In", "1c", 0.5, 0.5, 0.5], ["In", "2g", 0, 0.5, 0.8665], ["Al", "1d", 0, 0, 0.5]], "relaxed_in": "r²SCAN", "before_relaxation": {"source": "a calculated one from the Alexandria database", "space_group": "P-4m2", "cell": {"a": 4.543, "c": 11.523}, "sites": [["Sr", "2g", 0, 0.5, 0.2508], ["Zn", "1a", 0, 0, 0], ["Zn", "1b", 0.5, 0.5, 0], ["Zn", "2g", 0, 0.5, 0.6328], ["In", "1c", 0.5, 0.5, 0.5], ["In", "2g", 0, 0.5, 0.8665], ["Al", "1d", 0, 0, 0.5]]}}, "values": {"formation_energy_eV_per_atom": -0.341, "energy_above_hull_meV_per_atom": 60, "cohesive_energy_eV_per_atom": 2.37, "band_gap_eV": 0.0, "states_at_fermi_level_per_eV_per_atom": 0.37, "unenhanced_sommerfeld_coefficient_mJ_per_K2_per_mol_of_atoms": 0.86, "density_g_per_cm3": 5.83, "volume_Å3_per_atom": 23.02, "magnetic_order": "none", "dimensions_of_bonding": 3, "is_polar": false, "nearest_neighbours_Å": {"Zn–In": 2.66, "Zn–Al": 2.71, "Sr–In": 3.44}, "neighbours": {"Sr": "6 In (4 at 3.44 and 2 at 3.63 Å), 8 Zn (4 at 3.44 and 4 at 3.63 Å) and 2 Al at 3.63 Å", "Zn1 and Zn2": "4 In at 2.71 Å, 4 Zn at 3.18 Å and 4 Sr at 3.63 Å [distorted cuboctahedron]", "Zn3": "3 In (1 at 2.66 and 2 at 2.71 Å), 2 Al at 2.71 Å and 4 Sr at 3.44 Å", "In1": "4 Zn at 2.71 Å, 4 Al at 3.18 Å and 4 Sr at 3.63 Å [distorted cuboctahedron]", "In2": "5 Zn (1 at 2.66 and 4 at 2.71 Å) and 4 Sr at 3.44 Å", "Al": "4 Zn at 2.71 Å, 4 In at 3.18 Å and 4 Sr at 3.63 Å [distorted cuboctahedron]"}, "lowest_mixture_of_other_formulas": [{"formula": "SrIn2", "space_group": "P6_3/mmc", "share_of_atoms": 0.45, "formation_energy_eV_per_atom": -0.621, "structure_is_from": "the Materials Project"}, {"formula": "Sr4Zn51", "space_group": "R-3", "share_of_atoms": 0.41, "formation_energy_eV_per_atom": -0.219, "structure_is_from": "the Materials Project"}, {"formula": "SrZnAl3", "space_group": "I4mm", "share_of_atoms": 0.101, "formation_energy_eV_per_atom": -0.316, "structure_is_by_analogy": true}, {"formula": "Al", "share_of_atoms": 0.039}], "energy_above_that_mixture_meV_per_atom": 60}, "notes_on_the_results": {"notes": ["The formation energy is relative to fcc Sr (ferromagnetic in r²SCAN, unlike the real metal; the moments lower that metal by about 8 meV per Sr atom), hcp Zn, tetragonal In and fcc Al.", "No lower state came from starting with parallel spins."]}, "run_times": {"relaxation_and_ground_state": ["The learned potential PET-MAD, first guess at the structure, which DFT may not use (10 atoms): 15 s on 4 vCPUs (AMD EPYC).", "r²SCAN single point, 5 runs (10 atoms): from 11 s (128 k-points, light settings) to 23 s (384 k-points) on 4 vCPUs (AMD EPYC), summing to 83 s.", "r²SCAN relaxation, 2 runs (10 atoms): 10 s (196 k-points, 5 steps) and 23 s (384 k-points, 7 steps) on 16 vCPUs (AMD EPYC).", "r²SCAN single point with band energies (10 atoms, 196 k-points, bands at 121 k-points): 16 s on 16 vCPUs (AMD EPYC).", "Together these used 20 vCPU-minutes."]}}